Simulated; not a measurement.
{"formula": "NdNi2As2", "space_group": "I4/mmm", "property": "electric field gradients and quadrupole couplings", "method": {"name": "r²SCAN", "program": "our DFT code", "known_error": "In our tests on 74 crystals, 83 quadrupole couplings of various elements lay typically 10% from the measured ones, and within 25% four times in five, though small ones can be far off."}, "notes": ["The gradients are for atoms at rest. Vzz is the tensor's principal value of largest size. A coupling is the size of eQVzz/h, for the isotope's tabulated quadrupole moment Q (Stone, IAEA, INDC(NDS)-0833, 2021).", "The gradient at Ni is less sure than the known error says. In our repeats of gradients over 0.3 × 10²¹ V/m² that passed our other checks, our DFT code's and VASP's sizes differed by over a quarter at 17 of 48 sites of Ni and 12 of 44 of Ir, against 4% of all others.", "In our tests on five metals of lanthanides with 4f in the core, each relaxed in both codes, our DFT code's and VASP's gradients at atoms other than the lanthanide and Pt differed by up to a quarter, and small ones and their asymmetries by more.", "Any hyperfine field from the 4f moments of Nd is left out.", "The remaining notes are on the crystal's structure and ground state.", "A real form can lie above another if it is made at high pressure or temperature. DFT can also misrank two forms, as r²SCAN puts rutile above anatase, and hcp Co above bcc.", "Nd is calculated as trivalent, with its 4f electrons held in the core, so their moment and levels are left out. Its PAW file is pslibrary's, regenerated with an added f projector that was set by agreement with VASP."], "caution": "Some of these results are doubtful; see the notes after them.", "values": {"sites": {"Nd": {"Vzz_1e21_V_per_m2": null}, "Ni": {"Vzz_1e21_V_per_m2": 1.38, "asymmetry": 0.0, "isotope": "61Ni", "quadrupole_coupling_size_MHz": 5.4, "highest_NQR_line_MHz": 2.7}, "As": {"Vzz_1e21_V_per_m2": 15.4, "asymmetry": 0.0, "Vzz_axis": "along c", "isotope": "75As", "quadrupole_coupling_size_MHz": 116, "highest_NQR_line_MHz": 58.0}}}, "structure": {"cell": {"a": 4.082, "c": 9.983}, "sites": [["Nd", "2a", 0, 0, 0], ["Ni", "4d", 0, 0.5, 0.25], ["As", "4e", 0, 0, 0.3663]], "relaxed_in": "r²SCAN", "starting_structure": "a calculated one from the Materials Project"}, "ground_state": {"method": "r²SCAN", "program": "our DFT code", "energy_above_hull_meV_per_atom": 23, "magnetic_order_without_4f_moments": "none"}, "notes_on_the_results": {"notes": ["In 10²¹ V/m², Vzz comes out as −1.88 (asymmetry 0.00) at Nd. That isn't given as a value, since the 4f electrons are frozen as a round shell, which leaves out their own gradient.", "By Löwdin's projections, As's p orbital along the axis of Vzz holds 1.11 electrons, and the two across it 1.34 each on average. These counts move charge from anions to cations, so they compare only between sites with like neighbours, and to about 0.03 electron. In our tests such counts followed large changes of a gradient, but not always those of about 10%.", "At Ni, a coarser mesh of k-points may change the gradient by up to a quarter, or by 0.04 × 10²¹ V/m² where it is small.", "The remaining notes are on the crystal's structure and ground state.", "The crystal lies 23 meV per atom above another structure of this formula, a measured one (COD 1540174) in space group P4/nmm."]}, "run_times": {"this_property": ["Our DFT code, r²SCAN single point with electric field gradients, 2 runs (5 atoms): 21 s (2,304 k-points) and 36 s (4,800 k-points) on 4 vCPUs (AMD EPYC).", "Our DFT code, r²SCAN single point (5 atoms, 1,125 k-points): 17 s on 4 vCPUs (AMD EPYC).", "Together these used 4.9 vCPU-minutes."]}}